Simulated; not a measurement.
{"material": "amorphous Al₀.₇Si₀.₃O₁.₆₅ on 4H-SiC", "family": "amorphous insulators on GaN and silicon carbide", "design": {"channel": "4H-SiC", "host": "Al", "guest": "Si", "share": 0.3, "nitrogen": 0}, "what": "band alignment of amorphous Al₀.₇Si₀.₃O₁.₆₅ on 4H-SiC(0001)", "method": "The line-up is the mean of 10 stacks in r²SCAN, and the insulator's edges are the median of 6 vibrating cells in dielectric-dependent PBE0. All were quenched with the learned potential PET-MAD. The channel's edges are HSE06's, with spin–orbit coupling. The code is our DFT code, but for the channel's lattice and spin–orbit shift and the permittivity, which are VASP's. The interfaces are abrupt, with no interlayer. A stack has a gap if r²SCAN gives it over 0.3 eV at its one k-point. The others are averaged in, and the barriers are unsound if they are the majority. VASP is version 6.6.1, in our patched build r9 for the channel, and our patched build r10 for the permittivity. Stacks and cells of the glass are tested by their structures, with limits of our own, and those that fail are left out of the means. A stack fails if no chain of bonds leads through its insulator, if it holds a molecule of N₂, or if it partly crystallised. A cell of the glass fails for either of the last two reasons, and also counts as partly crystallised if neighbouring cations' bond-order vectors q₆ overlap by over 0.5 on average. One with a bond between two anions is also run in r²SCAN on 2×2×2 k-points, and fails unless it has a gap of at least 0.5 eV there. Any that fail several tests are counted under only one. The method's own check against measurements was made without these tests. PET-MAD gives forces in two ways, as the gradient of its energy and by a quicker direct prediction, which needn't agree with it. The glass alone was quenched with the gradient. The stacks, and the glasses in the method's own check against measurements, were quenched with the direct forces. On average, the middles of the stacks' films are 97% as dense as the glass. The optical permittivity is from r²SCAN in VASP.", "check_against_measurements": {"summary": "Barriers for holes were compared with 18 photoemission values from three groups, mostly of simple oxides on GaN. A change of insulator within one group's values was 0.63 eV off, against 1.03 eV for predicting no change, but among the metal oxides alone it was hardly better than predicting no change. Barriers for electrons failed the same check (1.6 eV off, no better than no change), and oxynitrides, the interface's own dipole and the other properties are unchecked.", "properties": {"barrier for holes": {"bar": "missed, with an error in a change of 0.63 eV, where 0.5 was allowed and predicting no change gives 1.03", "least_change_taken_as_resolved": "0.65 eV"}}, "failed": {"barrier for electrons": "an error in a change of 1.63 eV, against a bar of 0.50 and 1.60 for predicting no change"}}, "known_limit": "Against 12 measured cases on GaN and SiC, ten of this method's conduction edges were within about 0.8 eV, as often high as low. MgO's was about 3 eV too low, and that of an oxide of Al and Ti 1.5 eV too high. So a change in the barrier for electrons between insulators was no better than predicting none.", "caveats": ["By our own rule, a cell is partly crystallised if its cations' strongest Bragg peak is over half a perfect crystal's. Glassy ones have 0.15 to 0.4 of it, and some lie between.", "The hybrid's gaps of these glasses can miss those of real films by about 2 eV either way. Silica's is 9.9 eV against a measured 8.9 (Afanas'ev and Stesmans, 2000), and MgO's barriers on GaN are 2.3 eV for holes and 0.1 for electrons, against a measured 1.2 and 2.8 (Supardan and colleagues, 2019)."], "against_photoemission": "This very pair wasn't compared. In the check's Al₂O₃ on 4H-SiC, the insulator's conduction edge over the channel's valence edge is 0.82 eV below one group's measured value, and the barrier for holes is 0.71 eV above one group's measured value. This design may miss by another amount.", "percent_of_stacks_with_a_gap": 100.0, "channel_gap_ev": 3.137, "values": {"electron_barrier_ev": 1.598, "hole_barrier_ev": 3.111, "insulator_gap_ev": 7.846, "density_g_cm3": 2.523, "optical_permittivity": 2.377}, "standard_errors_of_sampling": {"electron_barrier_ev": 0.159, "hole_barrier_ev": 0.201, "insulator_gap_ev": 0.149, "density_g_cm3": 0.023, "optical_permittivity": 0.01}, "tests_of_the_structures": {"stacks": {"calculated": 10, "passed": 10}, "cells_of_the_glass": {"calculated": 6, "passed": 6}}, "definitions": "The barrier for holes is the channel's valence edge less the insulator's, and that for electrons is the insulator's conduction edge less the channel's. By our own rule, the glass's valence edge passes over one filled level for every 20 anions, which in oxides usually puts it 0.2 to 0.7 eV under the highest, and with nitrogen can put it further. Its conduction edge passes over up to as many empty levels that are spread over fewer than ten atoms.", "run_times": ["r²SCAN and HSE06 on the channel's crystal in our DFT code (8 atoms): 8 s on 16 vCPUs (Intel Xeon).", "melt and quench of the insulator on the channel with PET-MAD, 10 runs (294 atoms): 681 to 2,397 s each on 16 vCPUs (AMD EPYC, Intel Xeon).", "r²SCAN relaxation of the stack in our DFT code, 10 runs (390 atoms): 151 to 297 s each on 16 vCPUs (AMD EPYC, Intel Xeon).", "melt, quench and vibrations of the glass with PET-MAD, on its energy's gradient, 6 runs (122 atoms): 3,114 to 6,176 s each on 4 vCPUs (AMD EPYC, Intel Xeon).", "r²SCAN relaxation of the glass in our DFT code, 6 runs (122 atoms): 150 to 490 s each on 16 vCPUs (AMD EPYC, Intel Xeon).", "levels of the glass in our DFT code, once with HSE06 and twice with dielectric-dependent PBE0, 6 runs (122 atoms): 171 to 415 s each on 16 vCPUs (AMD EPYC, Intel Xeon)."]}